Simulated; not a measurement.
{"material": "amorphous SiO₂/largely crystalline HfO₂ with an oxide layer of 75% B and 25% Tm", "family": "dipole layers between amorphous silica and largely crystalline hafnia", "design": {"dopant": "Tm", "codopant": "B", "share": 75}, "added_cations_1e14_per_cm2": {"B": 5.44, "Tm": 1.81}, "method": "Learned potentials made this structure. NEP89 quenched the two films, and PET-MAD relaxed them, and then, with every mass set to 25 u, melted the middle of the stack at 5000 K, held it at 3200 K for 4.5 ps, cooled it to 1400 K in 9 ps and then to 100 K, and relaxed it. r²SCAN in our DFT code at 500 eV (PAW, Γ point, dipole correction) then relaxed it for up to 12 steps, towards 0.12 eV/Å. Atoms tagged 0 stayed where the potentials put them, and those tagged 2 moved as one body. The undoped stacks' and crystalline oxides' values were calculated beforehand in our DFT code, with the same PAW files. A threshold shift is the vacuum step of a blank, which is the same stack with a layer of HfO₂, less this stack's. The learned potential is poor for open 4f shells, so it melted Lu in place of Tm, and only the DFT relaxation tells the two apart. There Tm is trivalent, with its 4f electrons held in the core, so their levels are left out of the gap.", "check_against_measurements": "This method missed its check: for six elements, differences between mean shifts were 0.32 V off, where 0.25 was allowed and predicting no change gives 0.44. That supports a large change's direction, and not its size. The other quantities are unchecked. No measured shift was compared for B. No measured shift was compared for Tm.", "limits": "There is no silicon channel, gate metal or fixed charge, and the layer was put at the interface by hand. The potentials have no explicit long-range electrostatics. PET-MAD's energies favour large dipoles more than r²SCAN's do, so it probably exaggerates differences between layers. The slab's free faces can set its gap. The melt's height is fixed by an assumed volume for each oxide, which the added thickness mostly repeats.", "note": "This is one small glass. Its step scatters from glass to glass by 0.6 to 1.2 V, depending on the layer, so only the mean of many is a prediction. A state's shares are as our DFT code divides it among the atoms, and another division would give other shares.", "caution": "Some of these results are doubtful; see the notes after them.", "zero_of_the_shifts": "The blank only adds HfO₂ to HfO₂, which should shift nothing, yet its vacuum step lies 0.26 ± 0.05 V from that of the stack with no layer, for an unknown cause. So the zero of these shifts is unsure by about that much, and those from the blank were mostly more negative than the measured ones. This layer's mean shift is negative from the blank and positive from the stack with no layer, so the calculation doesn't show which way it moves a threshold.", "threshold_shift_of_all_cells_V": {"mean": -0.228, "standard_error": 0.086, "cells": 127, "mean_from_the_stack_with_no_layer": 0.036}, "r2SCAN": {"vacuum_step_hafnia_less_silica_eV": -1.517, "slab_gap_eV": 4.144, "highest_filled_state_shares": {"O": 0.96, "Si": 0.0, "Hf": 0.04, "B": 0.0, "Tm": 0.0}, "lowest_empty_state_shares": {"O": 0.39, "Si": 0.0, "Hf": 0.61, "B": 0.01, "Tm": 0.0}, "threshold_shift_V": -0.486, "largest_force_left_eV_per_angstrom": 0.06, "dopants": {"B": {"effective_coordination_number": 3.13, "oxygen_bond_angstrom": 1.391, "share_of_its_oxygens_on_Si": 0.32, "share_of_its_oxygens_on_Hf": 0.63}, "Tm": {"effective_coordination_number": 6.22, "oxygen_bond_angstrom": 2.24, "share_of_its_oxygens_on_Si": 0.43, "share_of_its_oxygens_on_Hf": 0.71}}, "Si_O_Si_bridges": 40, "oxygens_on_one_Si": 16, "O_O_bonds": 0}, "structure_from_the_learned_potentials": {"cell_angstrom": [10.5, 10.5, 30.0], "elements": "O O Si O Si Si Si O O O O Si O O O O O O O Si O Si O Si O Si Si O O Si O Si O O O O O Si O O Si O Si Si O O Si O O O O Si Si O O O Si O Si O O O O O O O O Si O Si Si O Hf O O Hf O Hf O O Hf O Hf O O O O O Hf Hf O O Hf O O O O Hf O O Hf O O O O O O O Hf Hf O O O O Hf O Hf O Hf Hf O O Hf Hf Hf O O Hf O O Hf O Hf O O O O Hf O Hf O O O O O B B O O B O B O O O O O Tm O O B Tm B O", "tags": "01110001101101101001010101101101101111000100010111111011000110001001110122111111122221211221121121211211112212212122222112221121222221112211212111111111111111111111", "positions_angstrom": [[1.367, 3.552, 9.527], [10.459, 4.957, 11.298], [6.717, 5.075, 10.089], [2.902, 4.99, 14.273], [2.68, 0.043, 7.732], [1.785, 3.06, 8.031], [7.221, 2.867, 6.416], [8.377, 0.112, 14.222], [4.635, 10.165, 13.186], [1.906, 1.447, 7.964], [6.788, 8.397, 11.572], [5.443, 7.514, 11.686], [5.672, 4.278, 9.119], [1.073, 6.023, 13.361], [5.132, 7.477, 13.296], [3.459, 10.0, 9.078], [10.102, 1.909, 13.843], [0.466, 3.497, 7.106], [2.461, 7.602, 9.058], [0.851, 1.322, 12.996], [6.526, 1.433, 6.015], [10.275, 6.192, 12.393], [8.234, 2.994, 7.768], [7.415, 9.808, 11.096], [9.153, 5.465, 7.038], [4.447, 8.784, 14.055], [5.655, 0.942, 13.099], [6.089, 9.77, 7.249], [5.302, 2.49, 12.647], [1.392, 1.937, 15.776], [8.081, 5.749, 9.356], [10.457, 9.28, 11.364], [1.858, 1.34, 14.314], [5.876, 3.805, 6.629], [1.102, 2.422, 11.834], [8.976, 9.901, 11.422], [5.794, 6.145, 10.928], [1.2, 3.888, 11.111], [10.291, 7.312, 8.351], [7.688, 7.738, 7.826], [4.943, 3.433, 7.94], [6.658, 0.484, 11.881], [8.811, 6.591, 8.159], [9.366, 3.856, 6.886], [3.839, 0.305, 6.584], [4.027, 8.19, 11.17], [5.399, 0.698, 6.981], [2.427, 4.629, 11.936], [7.803, 2.607, 13.189], [6.03, 6.686, 16.3], [10.188, 9.578, 15.74], [8.57, 1.73, 14.262], [6.584, 3.551, 12.69], [5.242, 8.067, 9.039], [7.121, 4.007, 11.221], [8.306, 2.31, 15.771], [3.756, 8.474, 9.61], [8.5, 3.417, 5.496], [6.584, 8.789, 8.416], [1.058, 3.583, 15.642], [10.404, 7.714, 11.806], [1.533, 9.385, 7.436], [3.312, 3.668, 7.729], [7.314, 9.8, 9.465], [6.058, 1.116, 14.673], [0.505, 9.265, 9.828], [5.182, 1.82, 8.171], [8.553, 9.547, 15.428], [6.409, 4.81, 13.684], [2.197, 4.795, 15.727], [1.046, 8.33, 8.614], [0.789, 10.337, 12.322], [8.474, 9.564, 22.969], [4.976, 0.499, 24.496], [5.323, 8.83, 15.49], [7.526, 6.184, 14.647], [2.984, 8.748, 14.648], [6.502, 1.463, 16.562], [8.383, 4.285, 20.934], [4.623, 8.192, 17.635], [1.809, 1.42, 18.628], [10.221, 5.432, 22.688], [1.469, 4.312, 22.973], [3.224, 0.176, 22.685], [3.222, 5.423, 22.678], [8.944, 6.02, 13.266], [10.224, 0.181, 22.677], [5.341, 1.567, 20.423], [0.749, 6.963, 18.134], [6.723, 6.899, 24.07], [1.471, 0.498, 24.498], [1.556, 4.647, 20.876], [5.254, 0.086, 19.227], [1.469, 2.94, 24.448], [4.933, 0.495, 17.288], [10.366, 2.91, 19.454], [4.968, 2.941, 24.451], [6.72, 5.249, 17.737], [3.221, 2.897, 22.491], [7.669, 3.654, 18.515], [6.914, 2.774, 20.303], [8.47, 5.751, 24.504], [4.479, 6.757, 20.444], [5.161, 4.166, 20.814], [10.218, 5.25, 18.334], [1.158, 8.905, 20.85], [10.222, 8.154, 22.491], [6.722, 8.153, 22.487], [6.269, 7.571, 20.487], [10.223, 6.902, 24.076], [4.972, 5.75, 24.493], [7.168, 6.396, 19.231], [10.224, 2.905, 22.49], [8.61, 1.476, 20.452], [3.223, 6.896, 24.066], [3.222, 8.149, 22.482], [10.224, 1.648, 24.071], [6.724, 0.18, 22.68], [6.723, 1.646, 24.075], [3.471, 4.763, 19.998], [9.767, 8.628, 17.926], [8.474, 0.498, 24.497], [1.472, 9.563, 22.969], [3.223, 1.646, 24.076], [10.16, 4.919, 20.318], [2.794, 2.985, 19.174], [8.472, 8.193, 24.443], [3.047, 8.343, 20.306], [4.972, 8.191, 24.44], [8.474, 2.94, 24.445], [4.972, 4.308, 22.972], [6.723, 5.428, 22.681], [8.473, 4.315, 22.975], [2.348, 6.753, 19.238], [3.043, 10.245, 19.133], [6.81, 9.163, 19.338], [1.475, 8.192, 24.442], [4.974, 9.562, 22.969], [4.855, 9.239, 20.82], [8.533, 10.103, 18.943], [1.475, 5.75, 24.499], [7.873, 10.196, 16.785], [6.718, 2.901, 22.494], [8.171, 5.175, 16.257], [8.082, 8.092, 14.998], [5.345, 7.863, 16.532], [9.826, 1.73, 19.899], [4.652, 4.906, 18.211], [9.068, 9.063, 20.712], [0.121, 9.11, 16.917], [0.272, 1.716, 16.984], [2.163, 5.234, 13.151], [5.641, 3.38, 16.781], [1.57, 6.027, 16.531], [10.286, 7.009, 20.218], [2.559, 1.253, 16.723], [10.484, 0.601, 19.404], [3.341, 9.638, 16.541], [3.332, 3.942, 16.506], [7.066, 1.138, 18.609], [4.49, 4.012, 17.154], [9.478, 3.525, 17.199], [10.279, 8.256, 20.958], [1.42, 8.817, 17.221]]}, "structure_after_r2SCAN": {"cell_angstrom": [10.5, 10.5, 30.0], "elements": "O O Si O Si Si Si O O O O Si O O O O O O O Si O Si O Si O Si Si O O Si O Si O O O O O Si O O Si O Si Si O O Si O O O O Si Si O O O Si O Si O O O O O O O O Si O Si Si O Hf O O Hf O Hf O O Hf O Hf O O O O O Hf Hf O O Hf O O O O Hf O O Hf O O O O O O O Hf Hf O O O O Hf O Hf O Hf Hf O O Hf Hf Hf O O Hf O O Hf O Hf O O O O Hf O Hf O O O O O B B O O B O B O O O O O Tm O O B Tm B O", "tags": "01110001101101101001010101101101101111000100010111111011000110001001110122111111122221211221121121211211112212212122222112221121222221112211212111111111111111111111", "positions_angstrom": [[1.367, 3.552, 9.527], [10.651, 4.868, 11.367], [6.743, 5.03, 10.09], [3.243, 4.828, 14.109], [2.68, 0.043, 7.732], [1.785, 3.06, 8.031], [7.221, 2.867, 6.416], [8.832, -0.024, 14.145], [4.892, 10.046, 13.293], [1.906, 1.447, 7.964], [6.806, 8.334, 11.53], [5.462, 7.457, 11.648], [5.672, 4.278, 9.119], [1.419, 5.991, 13.312], [5.189, 7.339, 13.249], [3.459, 10.0, 9.078], [10.396, 1.909, 13.742], [0.466, 3.497, 7.106], [2.461, 7.602, 9.058], [1.11, 1.24, 12.918], [6.526, 1.433, 6.015], [10.565, 6.132, 12.417], [8.234, 2.994, 7.768], [7.491, 9.72, 11.079], [9.153, 5.465, 7.038], [4.648, 8.635, 14.088], [5.902, 0.824, 13.169], [6.089, 9.77, 7.249], [5.517, 2.387, 12.798], [1.816, 1.715, 15.676], [8.081, 5.749, 9.356], [10.55, 9.2, 11.374], [2.159, 1.156, 14.186], [5.876, 3.805, 6.629], [1.421, 2.34, 11.777], [9.039, 9.708, 11.442], [5.805, 6.084, 10.911], [1.389, 3.828, 11.107], [10.291, 7.312, 8.351], [7.688, 7.738, 7.826], [4.943, 3.433, 7.94], [6.812, 0.427, 11.876], [8.811, 6.591, 8.159], [9.366, 3.856, 6.886], [3.839, 0.305, 6.584], [4.046, 8.169, 11.166], [5.399, 0.698, 6.981], [2.669, 4.595, 11.799], [8.065, 2.497, 13.103], [6.431, 6.474, 16.353], [10.602, 9.241, 15.63], [8.874, 1.609, 14.152], [6.798, 3.443, 12.709], [5.242, 8.067, 9.039], [7.173, 3.945, 11.203], [8.665, 2.164, 15.671], [3.756, 8.474, 9.61], [8.5, 3.417, 5.496], [6.584, 8.789, 8.416], [1.502, 3.368, 15.575], [10.624, 7.637, 11.803], [1.533, 9.385, 7.436], [3.312, 3.668, 7.729], [7.314, 9.8, 9.465], [6.501, 0.908, 14.676], [0.505, 9.265, 9.828], [5.182, 1.82, 8.171], [8.973, 9.376, 15.326], [6.703, 4.703, 13.718], [2.634, 4.589, 15.59], [1.046, 8.33, 8.614], [0.91, 10.266, 12.271], [9.033, 9.106, 22.834], [5.535, 0.041, 24.361], [5.563, 8.54, 15.51], [7.857, 6.042, 14.663], [3.203, 8.658, 14.708], [6.964, 1.257, 16.568], [8.944, 3.842, 20.798], [5.053, 7.982, 17.732], [2.281, 1.186, 18.527], [10.781, 4.974, 22.552], [2.029, 3.855, 22.838], [3.783, -0.282, 22.549], [3.782, 4.965, 22.543], [9.274, 5.913, 13.327], [10.783, -0.277, 22.541], [5.861, 1.149, 20.427], [1.202, 6.645, 18.059], [7.283, 6.441, 23.934], [2.031, 0.04, 24.362], [2.106, 4.261, 20.757], [5.736, -0.251, 19.149], [2.029, 2.482, 24.312], [5.392, 0.261, 17.232], [10.964, 2.497, 19.35], [5.528, 2.483, 24.316], [7.185, 4.921, 17.662], [3.781, 2.439, 22.356], [8.162, 3.296, 18.35], [7.41, 2.387, 20.183], [9.03, 5.294, 24.368], [5.022, 6.381, 20.319], [5.728, 3.769, 20.645], [10.765, 4.881, 18.231], [1.699, 8.481, 20.708], [10.782, 7.696, 22.355], [7.282, 7.695, 22.351], [6.809, 7.22, 20.351], [10.783, 6.444, 23.94], [5.532, 5.292, 24.357], [7.723, 6.011, 19.163], [10.783, 2.447, 22.354], [9.156, 1.078, 20.312], [3.783, 6.438, 23.93], [3.782, 7.691, 22.347], [10.784, 1.19, 23.936], [7.284, -0.278, 22.544], [7.283, 1.188, 23.939], [4.012, 4.447, 19.896], [10.142, 8.26, 17.792], [9.034, 0.04, 24.362], [2.032, 9.105, 22.833], [3.783, 1.188, 23.94], [10.713, 4.507, 20.201], [3.352, 2.712, 18.99], [9.032, 7.735, 24.307], [3.591, 7.963, 20.132], [5.532, 7.733, 24.305], [9.034, 2.482, 24.309], [5.532, 3.85, 22.837], [7.283, 4.97, 22.546], [9.033, 3.857, 22.839], [2.842, 6.393, 19.109], [3.509, 9.987, 19.023], [7.323, 8.818, 19.214], [2.035, 7.734, 24.306], [5.534, 9.104, 22.833], [5.377, 8.851, 20.699], [9.024, 9.764, 18.848], [2.034, 5.293, 24.363], [8.374, 10.023, 16.717], [7.277, 2.443, 22.358], [8.61, 4.988, 16.193], [8.335, 7.981, 14.913], [5.706, 7.62, 16.58], [10.371, 1.32, 19.763], [5.078, 4.678, 18.093], [9.602, 8.658, 20.605], [0.519, 8.766, 16.813], [0.68, 1.445, 16.835], [2.47, 5.168, 13.039], [6.077, 3.142, 16.711], [2.02, 5.812, 16.409], [10.796, 6.608, 20.096], [3.005, 1.056, 16.605], [11.008, 0.196, 19.24], [3.729, 9.435, 16.608], [3.824, 3.762, 16.291], [7.514, 0.828, 18.58], [4.922, 3.796, 17.031], [9.954, 3.284, 17.018], [10.814, 7.842, 20.837], [1.811, 8.538, 17.191]]}, "notes_on_the_results": {"known_limit": "Where our DFT code holds a lanthanide's 4f shell in the core, it uses pslibrary's PAW files with an added f projector. That projector was set by agreement with VASP, so a repeat in VASP isn't wholly independent. "}, "run_times": ["melt and quench of 2 cells with the learned potential PET-MAD, 64 runs (164 atoms): 2,099 to 4,952 s each on 4 vCPUs (AMD EPYC, Intel Xeon).", "r²SCAN relaxation in our DFT code, 128 runs (164 atoms): 104 to 811 s each on 16 vCPUs (AMD EPYC, Intel Xeon).", "HSE06 single point in our DFT code, 4 runs (164 atoms): 453 to 1,046 s each on 16 vCPUs (AMD EPYC, Intel Xeon)."]}